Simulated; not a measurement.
{"material": "amorphous Al₀.₆Si₀.₄O₁.₇ on monolayer MoTe₂", "family": "amorphous insulators on monolayer channels", "design": {"channel": "MoTe2", "host": "Al", "guest": "Si", "share": 0.4, "nitrogen": 0}, "what": "band alignment of amorphous Al₀.₆Si₀.₄O₁.₇ and monolayer MoTe₂, as the mean of 16 stacks", "method": "A stack is periodic, with one perfect trigonal prismatic sheet of 12 formula units between the two faces of a film of the insulator. The film was melted and quenched alone by the learned potential PET-MAD, with every mass set to 25 u, and four hydrogens on each face, which extra anions balance (two H₂O in an oxide). Restraints kept it within 21 Å, the anions apart, and each hydrogen on an anion near its face. That potential, with D3's dispersion, laid the sheet on the film and set the stack's height. Then r²SCAN+rVV10 relaxed its atoms for up to about eight steps at Γ, and r²SCAN at one other k-point lined up the sheet and the film's middle by the potentials at their atoms. The insulator's edges are medians over 6 cells of the glass alone, which PET-MAD quenched and r²SCAN relaxed. They are from PBE0 with 1/ε∞ of exact exchange, in one snapshot of PET-MAD's zero-point and 300 K vibrations. The sheet is cut from the 2H crystal, as r²SCAN+rVV10 relaxes that. Its edges are the free sheet's in HSE06, each moved as spin–orbit coupling moves r²SCAN's. The code is our DFT code, but for the crystal, the spin–orbit shifts and the glass's ε∞, which are VASP's. The optical permittivity is from r²SCAN in VASP.", "check_against_measurements": {"summary": "This method failed its check, against 20 barriers for holes by photoemission on MoS₂ and WS₂ of one or more layers. A change of insulator was 1.31 eV off (root mean square), where 0.5 was allowed and predicting no change gives 1.28. The values were 1.0 eV off, and the worst, one each of TiO₂ and ZnO, 2.5 eV. Three changes of channel on silica were 0.95 eV off, against 0.57. Six conduction edges by internal photoemission were from 0.4 eV too low to 1.4 eV too high. These figures are from before hydrogen was tethered to the anions in the melt. The channel's gap, which the barrier for electrons subtracts, is unchecked, as are the density, the permittivity and the bonds.", "properties": {}}, "caveats": ["The barriers rest on the dipoles of the film's faces, which the potential and the assumed amount of hydrogen set, and the standard errors leave that out. The potential feels no long-range field, and nothing keeps a film unpolarised. So a stack's barriers are for the film's middle, between faces whose own can differ by 2 eV. An insulator that is grown on a sheet may meet it quite differently, and its screening of the sheet's gap isn't included.", "A stack has a gap if r²SCAN gives it over 0.3 eV at its one k-point. The others are averaged in, and the mean is unsound if they are the majority.", "By our own rule, a cell is partly crystallised if its cations' strongest Bragg peak is over half a perfect crystal's. Glassy ones have 0.15 to 0.4 of it, and some lie between.", "The hybrid's gaps of these glasses can miss those of real films by about 2 eV either way. Silica's is 9.9 eV against a measured 8.9 (Afanas'ev and Stesmans, 2000).", "The quick quench leaves defects in some films, such as molecules of water, or silicon with under four anions."], "percent_of_stacks_with_a_gap": 100.0, "channel_gap_ev": 1.373, "values": {"electron_barrier_ev": 1.752, "hole_barrier_ev": 5.015, "insulator_gap_ev": 8.14, "density_g_cm3": 2.423, "optical_permittivity": 2.313}, "standard_errors_of_sampling": {"electron_barrier_ev": 0.131, "hole_barrier_ev": 0.115, "insulator_gap_ev": 0.098, "density_g_cm3": 0.053, "optical_permittivity": 0.035}, "standard_deviation_between_stacks_ev": 0.44, "with_the_glass_edges_from": {"r2scan": {"electron_barrier_ev": 0.771, "hole_barrier_ev": 2.674}, "hse06": {"electron_barrier_ev": 1.013, "hole_barrier_ev": 3.54}, "dielectric_dependent_pbe0_at_rest": {"electron_barrier_ev": 1.916, "hole_barrier_ev": 5.153}}, "partly_crystallised_but_counted_with_the_rest": {"stacks": "0 of 16", "cells_of_the_glass": "0 of 6"}, "estimate_for_four_sheets": {"how": "No such stack was calculated. Four free sheets' edges are placed by the potentials at their outermost sheet's atoms, in the monolayer's line-up. They are from a 6×6 k-mesh, which can widen the gap by about 0.1 eV.", "electron_barrier_ev": 1.772, "hole_barrier_ev": 5.008, "channel_gap_ev": 1.36}, "definitions": "The barrier for holes is the channel's valence edge less the insulator's, and that for electrons is the insulator's conduction edge less the channel's. By our own rule, the glass's valence edge passes over one filled level for every 20 anions, which in oxides usually puts it 0.2 to 0.7 eV under the highest, and with nitrogen can put it further. Its conduction edge passes over up to as many empty levels that are spread over fewer than ten atoms.", "run_times": ["r²SCAN and HSE06 on the channel in our DFT code, 2 runs (3 to 12 atoms): 17 to 235 s each on 16 vCPUs (AMD EPYC, Intel Xeon).", "melt, quench and vibrations of the glass with PET-MAD, 6 runs (116 atoms): 2,317 to 2,415 s each on 4 vCPUs (AMD EPYC).", "r²SCAN relaxation of the glass in our DFT code, 6 runs (116 atoms): 118 to 211 s each on 16 vCPUs (AMD EPYC, Intel Xeon).", "levels of the glass in our DFT code, once with HSE06 and twice with dielectric-dependent PBE0, 6 runs (116 atoms): 167 to 314 s each on 16 vCPUs (AMD EPYC, Intel Xeon).", "melt and quench of the film with PET-MAD, 16 runs (174 atoms): 2,805 to 3,688 s each on 4 vCPUs (AMD EPYC).", "relaxation of the sheet on the film with PET-MAD and D3, 16 runs (210 atoms): 420 to 1,103 s each on 4 vCPUs (AMD EPYC, Intel Xeon).", "r²SCAN+rVV10 relaxation of the stack in our DFT code, 16 runs (210 atoms): 87 to 347 s each on 16 vCPUs (AMD EPYC, Intel Xeon)."]}